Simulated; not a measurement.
{"formula": "KAg2SbBr6", "space_group": "R3", "property": "relaxed structure and formation energy", "method": {"name": "r²SCAN+rVV10", "program": "dft"}, "notes": ["A learned potential took the relaxation's first steps, and DFT finished it. No distortion of lower symmetry was looked for, except any that an order of spins or orbitals brings, so the crystal may be unstable against one.", "The values with spin–orbit coupling rest on a further run, with no atom moved. All the others leave it out.", "The hull is built from a list of measured and predicted phases of these elements, in the same method. Most of those were relaxed by a learned potential and then loosely by DFT, which in a few left the potential's cell as it was.", "In our tests the cohesive energies of 22 transition metals missed by 0.4 eV per atom on average, and a compound carries its elements' errors in proportion.", "A label such as Ag1 counts that element's sites, in the structure's order.", "The formation energy is relative to bcc K, fcc Ag, rhombohedral Sb and solid Br₂.", "Our list of phases has no other structure of this formula, so none was compared.", "r²SCAN+rVV10 puts Cu's and Ag's filled d levels too high, so such a compound's gap is typically 1 to 2 eV too narrow, and can close.", "With spin–orbit coupling a gap in r²SCAN+rVV10 is usually too narrow, so it needn't be nearer the real one than the gap without."], "values": {"formation_energy_eV_per_atom": -0.812, "energy_above_hull_meV_per_atom": 41, "cohesive_energy_eV_per_atom": 2.71, "band_gap_eV": 2.44, "gap_is_direct": false, "least_direct_gap_eV": 2.47, "density_g_per_cm3": 4.61, "volume_Å3_per_atom": 30.86, "magnetic_order": "none", "formation_energy_with_spin_orbit_eV_per_atom": -0.804, "band_gap_with_spin_orbit_eV": 2.33, "least_direct_gap_with_spin_orbit_eV": 2.36, "dimensions_of_bonding": 3, "is_polar": true, "nearest_neighbours_Å": {"Ag–Br": 2.76, "Sb–Br": 2.76, "K–Br": 3.18}, "neighbours": {"K": "6 Br (3 at 3.18 and 3 at 3.32 Å) [KBr₆ octahedron, angles 78 to 108°]", "Ag1": "6 Br (3 at 2.85 and 3 at 2.87 Å) [AgBr₆ octahedron, angles 82 to 96°]", "Ag2": "6 Br (3 at 2.76 and 3 at 3.01 Å) [AgBr₆ octahedron, angles 77 to 100°]", "Sb": "6 Br (3 at 2.76 and 3 at 2.90 Å) [SbBr₆ octahedron, angles 83 to 96°]", "Br1": "2 Ag at 2.76 and 2.85 Å, 1 Sb at 2.90 Å and 1 K at 3.32 Å", "Br2": "1 Sb at 2.76 Å, 2 Ag at 2.87 and 3.01 Å and 1 K at 3.18 Å"}, "shortest_distances_of_other_pairs_Å": {"K–Ag": 3.76, "Ag–Sb": 3.82}, "lowest_mixture_of_other_formulas": [{"formula": "K3Sb2Br9", "space_group": "P2_1/c", "share_of_atoms": 0.467, "formation_energy_eV_per_atom": -1.264, "structure_is_by_analogy": true}, {"formula": "AgBr", "space_group": "Fm-3m", "share_of_atoms": 0.4, "formation_energy_eV_per_atom": -0.436, "structure_is_from": "the Materials Project"}, {"formula": "SbBr3", "space_group": "Pnma", "share_of_atoms": 0.133, "formation_energy_eV_per_atom": -0.663, "structure_is_from": "the Materials Project"}], "energy_above_that_mixture_meV_per_atom": 41}, "structure": {"cell": {"a": 7.345, "c": 19.818}, "sites": [["K", "3a", 0, 0, 0], ["Ag", "3a", 0, 0, 0.1896], ["Ag", "3a", 0, 0, 0.7152], ["Sb", "3a", 0, 0, 0.5226], ["Br", "9b", 0.0059, 0.3347, 0.7809], ["Br", "9b", 0.0779, 0.7319, 0.2761]], "relaxed_in": "r²SCAN+rVV10", "before_relaxation": {"source": "a calculated one from the Alexandria database", "space_group": "R3", "cell": {"a": 7.501, "c": 20.252}, "sites": [["K", "3a", 0, 0, 0], ["Ag", "3a", 0, 0, 0.1913], ["Ag", "3a", 0, 0, 0.7206], ["Sb", "3a", 0, 0, 0.5228], ["Br", "9b", 0.006, 0.3364, 0.7821], ["Br", "9b", 0.0815, 0.7301, 0.2747]]}}, "notes_on_the_results": {"notes": ["Through its 6 Br, Ag1 shares edges with 3 Sb, and corners with 6 Ag (Ag–Br–Ag 130 to 151°). Through its 6 Br, Ag2 shares a face with 1 Sb, and corners with 6 Ag (Ag–Br–Ag 130 to 151°) and 3 Sb. Through its 6 Br, Sb shares a face with 1 Ag, edges with 3 Ag, and corners with 3 Ag. That count leaves out K.", "No moments survive from a start with parallel spins.", "The band gap is indirect, from the zone-boundary point k = (0, 0.5, 1) to Γ. The least direct gap lies at a point near k = (0, 0, 0.21). Here k is in the reciprocal axes of the conventional cell."], "on_the_method": {"known_error": "On compounds with a large volume per atom in our tests, it missed measured formation enthalpies by 0.06 eV per atom and volumes by 1.7% on average. Its competing phases and elements may have used any of our builds. Put on one zero, their energies agreed within 0.13 meV per atom in nine of ten, but about one magnetic run in fifty ended in another state."}}, "run_times": {"relaxation_and_ground_state": ["The learned potential PET-MAD, first guess at the structure, which DFT may not use (10 atoms): 9 s on 4 vCPUs (Intel Xeon).", "r²SCAN+rVV10 single point, 3 runs (10 atoms): from 7 s (25 k-points) to 22 s (5×5×5 k-mesh) on 4 vCPUs (Intel Xeon), summing to 46 s.", "r²SCAN+rVV10 relaxation (10 atoms, 3×3×3 k-mesh, 6 steps): 21 s on 4 vCPUs (Intel Xeon).", "r²SCAN+rVV10 single point with band energies, 3 runs (10 atoms, 3×3×3 k-mesh): from 10 s (bands at 7 k-points) to 24 s (bands at 41 k-points) on 4 vCPUs (Intel Xeon), summing to 45 s.", "r²SCAN+rVV10+SOC single point with band energies, 2 runs (10 atoms, 25 k-points): 9 s (bands at 9 k-points) and 18 s (with a search for the band edges over many further k-points) on 16 vCPUs (Intel Xeon).", "Together these used 15 vCPU-minutes."]}}